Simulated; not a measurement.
{"formula": "PbCm2Br2", "space_group": "P-3m1", "property": "refractive index and optical absorption", "method": {"name": "r²SCAN+rVV10 by independent particles, moved to HSE06's gap, without excitons, local fields, phonons or spin–orbit coupling", "program": "dft", "known_error": "In our test on PbTe, whose gap spin–orbit coupling nearly closes, this method falsely made it a solar cell of 28% efficiency."}, "notes": ["Spin–orbit coupling, which is left out, may change the gap and this spectrum.", "The onsets share the error of HSE06's gap. We have no test on such magnets, and in our tests on four magnetic dioxides of actinides HSE06 missed the measured gap by 0.3 eV on average.", "The remaining notes are on the crystal's structure and ground state.", "Nearly all the compounds of Cm from which the hull is built are copies of like elements' compounds, so a missing competing phase is likelier than usual.", "The ground state's two gaps alone don't show whether spin–orbit coupling has inverted the bands.", "Without spin–orbit coupling, the gap in r²SCAN+rVV10 of a compound of Pb, Bi or Po can be far wider than the real one, as it is in PbTe and Bi₂Te₃.", "With spin–orbit coupling a gap in r²SCAN+rVV10 is usually too narrow, unless the bands are inverted, so it needn't be nearer the real one than the gap without.", "r²SCAN+rVV10 can choose the wrong magnetic order, or give one to a crystal that really has none."], "caution": "Some of these results are doubtful; see the notes after them.", "values": {"refractive_index_at_long_wavelengths": 3.71, "electronic_permittivity": 13.8, "refractive_index_at_589_nm": 2.39, "refractive_index_at_589_nm_by_polarisation": {"across c": 1.88, "along c": 3.23}, "birefringence_at_long_wavelengths": 1.11, "birefringence_at_589_nm": 1.35, "abbe_number": null, "onset_of_direct_absorption_at_1_per_μm_eV": 0.7, "onset_above_band_gap_eV": 0.35, "onset_of_direct_absorption_at_10_per_μm_eV": 0.86, "direct_absorption_at_589_nm_per_μm": 27, "efficiency_of_an_ideal_solar_cell_0.5_μm_thick_by_direct_absorption_percent": 6.7}, "structure": {"cell": {"a": 4.417, "c": 9.751}, "sites": [["Pb", "1a", 0, 0, 0], ["Cm", "2d", "1/3", "2/3", 0.1823], ["Br", "2d", "1/3", "2/3", 0.6492]], "relaxed_in": "r²SCAN+rVV10", "starting_structure": "a guess, made by putting other elements into another crystal's structure, with its cell estimated from like compounds, by learned potentials and a fit to DFT's volumes"}, "ground_state": {"method": "r²SCAN+rVV10", "program": "dft", "energy_above_hull_meV_per_atom": 53, "magnetic_order": "antiferromagnetic"}, "notes_on_the_results": {"notes": ["Spin–orbit coupling takes much of r²SCAN+rVV10's gap, so this spectrum, which lacks it, may be far from the real one.", "Every transition is moved up by 0.07 eV, which makes the least direct gap 0.36 eV, as in HSE06. That is also its band gap.", "The transition across r²SCAN+rVV10's least direct gap is forbidden or nearly so: its Kane energy 2|p|²/m is under 0.01 eV. The first transition at that point whose mean Kane energy is 1 eV or more lies 0.35 eV higher.", "Direct absorption that is under 1 per μm, but can still matter in a thick piece, begins at the least direct gap of 0.36 eV.", "Some polarisation reaches 1 per μm at 0.68 eV, and at 1.28 eV all of them do, a spread of 0.60 eV. By axis, it is first reached at 0.69 eV across c and 1.26 eV along c.", "Up to 7 eV, the mean ε₂, smoothed by 0.1 eV, has peaks of 16 at 1.0 eV, 8.2 at 1.9 eV, 7.8 at 5.2 eV and 6.7 at 6.3 eV.", "Light of 589 nm lies above the direct gap, so the index there is the real part of a complex one, which we haven't tested and which can change fast with the wavelength. The mean index doesn't rise from 656 nm to 486, where it is 2.87 and 2.43, so it has no Abbe number.", "Sunlight (AM1.5G) offers 67.6 mA/cm² above the band gap of 0.36 eV, of which a film 500 nm thick on a mirror, with no reflection at its front, absorbs 61.0. With only the radiative loss of a perfect absorber with that gap, a film's efficiency would be 6.7%.", "In a magnet one shift for all transitions is crude, and those within an ion's own shell, which colour many such crystals, are missing. Its magnetic order, with its orbitals, has less symmetry than the given structure, and so adds to any difference between polarisations. Domains, or warmth, would average that part out. Local fields would lower the index and the absorption most for light polarised perpendicular to its layers. In our tests on four layered semiconductors, that index less the one within the layers was 0.2 to 0.6 too high, so a large birefringence may be half the real one, and a small one many times too small or of the wrong sign. With Pb and Cm, spin–orbit coupling could lower the edge by anything from almost nothing to about 1.2 eV, and no value from this spectrum is corrected for that. If p, d or f levels of Pb and Cm form a band edge, spin–orbit coupling mixes them, which can brighten a weak or forbidden transition, though not one that parity forbids, and can shrink the spread between polarisations. r²SCAN+rVV10 misplaces the f levels of Cm, so the transitions from or to them are unreliable.", "The order of its spins splits polarisations that the given structure makes alike, so the spread of the onsets is unsure, and the birefringence may owe something to that order.", "Where absorption is strong near so narrow a direct gap, a small error in that gap changes the index greatly, even at long wavelengths. So the index, the permittivity and any birefringence may be far off."]}, "run_times": {"this_property": ["HSE06 single point with band energies, 4 runs (10 atoms, 30 k-points, spin-polarised): from 3.1 min (bands at 7 k-points) to 8.3 min (bands at 6 k-points) on 16 vCPUs, summing to 24 min.", "PBEsol+U single point, 2 runs (10 atoms, 8 k-points, spin-polarised): 10 to 17 s each on 4 vCPUs (Intel Xeon).", "PBEsol+U search for the lowest filling of the orbitals (10 atoms, 8 k-points, spin-polarised, light settings): 10 s on 4 vCPUs (Intel Xeon).", "r²SCAN+rVV10 single point with independent-particle optics, 2 runs (10 atoms, 288 k-points, spin-polarised): 91 s (1 k-point for the optics, 62 empty bands) and 30 min (106 empty bands, k·p interpolation between the k-points) on 16 vCPUs (Intel Xeon).", "Together these used 15 vCPU-hours."]}}